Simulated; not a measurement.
{"formula": "Pd5HgP", "space_group": "P4/mmm", "property": "electric field gradients and quadrupole couplings", "method": {"name": "r²SCAN", "program": "dft", "known_error": "These runs use's own PAW data, which differ from the ground state's."}, "notes": ["The gradients are for atoms at rest. Vzz is the tensor's principal value of largest size. A coupling is the size of eQVzz/h, for the isotope's tabulated quadrupole moment Q (Stone, IAEA, INDC(NDS)-0833, 2021). A site's number counts its element's sites in the structure's order.", "Spin–orbit coupling is left out, which can move the gradients at and beside Hg. In our tests it moved some heavy elements' by next to nothing, and Bi's in Bi₂Se₃ by over half.", "We haven't compared a gradient at Hg with measurement, so the known error doesn't cover it."], "caution": "Some of these results are doubtful; see the notes after them.", "values": {"sites": {"Pd1": {"Vzz_1e21_V_per_m2": null}, "Pd2": {"Vzz_1e21_V_per_m2": null}, "Hg": {"Vzz_1e21_V_per_m2": 0.72, "asymmetry": 0.0, "Vzz_axis": "along c", "isotope": "201Hg", "quadrupole_coupling_size_MHz": 6.77, "highest_NQR_line_MHz": 3.38}, "P": {"Vzz_1e21_V_per_m2": -0.01}}}, "structure": {"cell": {"a": 3.947, "c": 7.037}, "sites": [["Pd", "1a", 0, 0, 0], ["Pd", "4i", 0, 0.5, 0.3028], ["Hg", "1c", 0.5, 0.5, 0], ["P", "1b", 0, 0, 0.5]], "relaxed_in": "r²SCAN", "starting_structure": "a calculated one from the Materials Project"}, "ground_state": {"method": "r²SCAN", "program": "dft", "energy_above_hull_meV_per_atom": 0, "magnetic_order": "none"}, "notes_on_the_results": {"notes": ["In 10²¹ V/m², Vzz comes out as −2.33 (asymmetry 0.00) at Pd1 and −1.81 (asymmetry 0.80) at Pd2. That isn't given as a value, since it's what is left of large parts that cancel, on which our codes have disagreed.", "At Hg, a coarser mesh of k-points changes the gradient by 17%.", "At P, a coarser mesh of k-points may change the gradient by up to a quarter, or by 0.04 × 10²¹ V/m² where it is small.", "At P the asymmetry comes out as 0.00. Only Vzz is given as a value, and it shows only that the gradient is near zero, since in a metal so small a one may be mostly the k-mesh's noise."]}, "run_times": {"this_property": ["r²SCAN single point with electric field gradients (7 atoms, 3,584 k-points): 1.7 min on 4 vCPUs (Intel Xeon).", "r²SCAN single point with electric field gradients on a coarser k-mesh as a check (7 atoms, 1,690 k-points): 31 s on 4 vCPUs (Intel Xeon).", "Together these used 8.7 vCPU-minutes."]}}